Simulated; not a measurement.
{"formula": "Sn2P2S6", "space_group": "Pc", "property": "surface energy and band edges", "of": {"face": "(1 0 -2)", "terminations": ["Sn, with S at 0.15 Å beneath it as cut", "S, with SnS at 0.77 Å beneath it as cut"]}, "method": {"name": "r²SCAN on a slab", "program": "dft"}, "notes": ["The cut breaks 4.5 Sn–S (2.70 to 2.83 Å) bonds per nm², for the two new faces together.", "The slab's two sides differ, so its energy and stress are their means, and any pair of numbers is in the order of the terminations.", "The slab is bare and stoichiometric. A learned potential (PET-OMat) chose its cut.", "The values leave out spin–orbit coupling.", "The remaining notes are on the crystal's structure and ground state.", "The gap in r²SCAN is typically 20 to 30% too narrow, by our tests."], "caution": "Some of these results are doubtful; see the notes after them.", "values": {"mean_surface_energy_J_per_m2": null, "ionisation_energy_eV": null, "electron_affinity_eV": null}, "structure": {"cell": {"a": 6.601, "b": 7.577, "c": 11.885, "beta": 123.88}, "sites": [["Sn", "2a", 0, 0.1042, 0], ["Sn", "2a", 0.4599, 0.3623, 0.5175], ["P", "2a", 0.08, 0.3628, 0.6414], ["P", "2a", 0.3289, 0.1435, 0.7708], ["S", "2a", 0.101, 0.0527, 0.2494], ["S", "2a", 0.3121, 0.4507, 0.1524], ["S", "2a", 0.4889, 0.0681, 0.6723], ["S", "2a", 0.5569, 0.2309, 0.9612], ["S", "2a", 0.8575, 0.2513, 0.4562], ["S", "2a", 0.905, 0.4525, 0.726]], "relaxed_in": "r²SCAN", "starting_structure": "a measured one from the Crystallography Open Database", "slab": {"atoms": 60, "thickness_A": 16.5, "surface_cell": {"a": 7.58, "b": 11.86, "gamma": 90.0}}}, "ground_state": {"method": "r²SCAN", "program": "dft", "energy_above_hull_meV_per_atom": 0, "magnetic_order": "none"}, "notes_on_the_results": {"notes": ["As cut, the slab has an electric field inside, from a polar cut or from charge that passes between its sides, and it wasn't relaxed. Another termination of this face needn't have one. Such a field tilts a slab's levels, and makes its energy depend on its thickness. So its figures are unreliable, and none is given as a value.", "The remaining notes are on the crystal's structure and ground state.", "Its volume ends 8% larger than in the measured structure from which it began, which is beyond the usual error."], "on_the_method": {"known_error": "None applies, since it gives no value."}}, "run_times": {"this_property": ["The learned potential PET-OMat, first guess at the structure, which DFT may not use (20 atoms): 13 s on 4 vCPUs (AMD EPYC).", "The learned potential PET-OMat, screening and relaxations of candidate slabs, 4 runs (at most 128 atoms): from 2.3 min (1 face) to 6.8 min (13 faces) on 16 vCPUs (AMD EPYC), summing to 14 min.", "r²SCAN relaxation in a fixed cell, 4 runs (cell with vacuum): from 31 s (40 atoms, 6 k-points, 6 steps) to 3.0 min (120 atoms, 4 k-points, 8 steps) on 16 vCPUs (AMD EPYC), summing to 6.0 min.", "r²SCAN single point, 18 runs: from 11 s (40 atoms, 16 k-points) to 4.2 min (60 atoms, 45 k-points, cell with vacuum) on 16 vCPUs (AMD EPYC), summing to 25 min.", "r²SCAN single point, 5 runs: from 17 s (20 atoms, 30 k-points) to 30 s (40 atoms, 4 k-points, cell with vacuum) on 4 vCPUs (AMD EPYC), summing to 1.9 min.", "r²SCAN single point with band energies, 2 runs (cell with vacuum): 90 s (60 atoms, 12 k-points, bands at 17 k-points) and 4.1 min (120 atoms, 4 k-points, bands at 14 k-points) on 16 vCPUs (AMD EPYC).", "r²SCAN single point with band energies, 2 runs (20 atoms, bands at 1 k-point): 13 s (16 k-points) and 17 s (24 k-points) on 4 vCPUs (AMD EPYC).", "HSE06 single point with band energies (20 atoms, 24 k-points, bands at 6 k-points): 40 s on 32 vCPUs (AMD EPYC).", "HSE06 single point, 2 runs (cell with vacuum): 4.1 min (80 atoms, 1 k-point) and 5.7 min (40 atoms, 4 k-points) on 16 vCPUs (AMD EPYC).", "Together these used 17 vCPU-hours.", "These runs were for 6 cuts of its faces together."]}}